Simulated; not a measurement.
{"formula": "Sr3Ag2Al7", "space_group": "R-3m", "property": "optical response and colour of a metal", "method": {"name": "r²SCAN", "program": "dft", "known_error": "In our tests on 21 metals, its reflectance near 633 nm missed the measured one by 4 percentage points in the median, but by 19 to 28 in copper, TiN and AuAl₂, and in an earlier test by 38 in VN."}, "notes": ["The spectrum is that of independent particles, without local fields or spin–orbit coupling. The free electrons' damping isn't calculated, but taken as 0.1 eV. The transitions between bands are smeared by 0.1 eV, and their lifetimes, which would smooth peaks and dips, are left out.", "A reflectance is a flat surface's at normal incidence, and the colour is that of its mirror reflection in daylight. They and ε are means over polarisations. The film is free-standing and has that mean ε, and the sunlight is AM1.5G. The sphere is far smaller than the wavelength, and a value for a range is a mean over photon energy. The dip is the lowest clear local minimum from 390 to 750 nm, and its place is only rough.", "The lowest plasmon is taken as the first energy at which ε₁ rises through zero with an ε₂ under 2, or under 5 if that zero is sharp. The strongest peak of energy loss can lie far higher. Over 8 eV ε₁ often grazes zero, so the plasmon can be many eV wide, and another zero could have counted. Its energy hasn't been tested against measurement."], "values": {"unscreened_plasma_energy_of_free_electrons_eV": 4.52, "least_unscreened_plasma_energy_over_polarisations_eV": 3.67, "polarisation_of_plasmon_and_onset": "across c", "lowest_plasmon_eV": 11.94, "interband_onset_eV": null, "reflectance_percent": {"450 nm": 58, "550 nm": 60, "633 nm": 61, "650 nm": 62}, "permittivity_at_633_nm": {"ε1": -7.1, "ε2": 19}, "dip_in_reflectance": {"wavelength_nm": 410, "reflectance_percent": 53}, "interband_ε2": {"0.5 eV": 74, "0.75 eV": 44, "1 eV": 32, "1.25 eV": 25, "1.5 eV": 24, "2 eV": 19, "3 eV": 12, "5 eV": 4.0}, "plasmonic_quality_−ε1/ε2_at_633_nm": 0.37, "colour_CIELAB": {"L*": 82, "a*": -1, "b*": 2, "C*": 3}, "sunlight_absorbed_by_an_opaque_piece_percent": 36, "daylight_through_a_10_nm_film_percent": 23, "width_of_hyperbolic_range_eV": 0.0, "absorption_of_a_small_sphere_in_water_um2_per_um3": {"400 to 700 nm": 17, "700 to 1350 nm": 5.3}, "mean_interband_ε2_from_800_to_2500_nm": 36}, "structure": {"cell": {"a": 5.764, "c": 27.346}, "sites": [["Sr", "3a", 0, 0, 0], ["Sr", "6c", 0, 0, 0.1433], ["Ag", "6c", 0, 0, 0.3359], ["Al", "3b", 0, 0, 0.5], ["Al", "18h", 0.164, 0.836, 0.2533]], "relaxed_in": "r²SCAN", "starting_structure": "a calculated one from the Alexandria database"}, "ground_state": {"method": "r²SCAN", "program": "dft", "energy_above_hull_meV_per_atom": 9, "magnetic_order": "none"}, "notes_on_the_results": {"notes": ["The free electrons' plasma energy is 4.52 eV (4.9 across c and 3.7 along c). The plasmon is given for light polarised across c, where the crystal conducts best. With the transitions between bands, the lowest plasmon lies at 11.94 eV, where that polarisation's ε₁ rises through zero and ε₂, with the free electrons' part, is 0.55.", "For light polarised across c, the ε₂ of the transitions between bands is already over 1 at 0.3 eV, the lowest energy that is looked at, so no onset is given. A clear window, in which it stays under 1 just above the plasmon, is looked for only where the plasmon lies under 5 eV.", "At 633 nm, depending on the polarisation, it reflects 60% across c and 64% along c, a contrast of 4 points.", "The absorption of a small sphere of it in water has no strong, clear peak between 0.5 and 5 eV, but rises to 121 μm² per μm³ by 5 eV. The sphere's plasmon needs ε₁ near −3.5 and a small ε₂."]}, "run_times": {"this_property": ["r²SCAN single point with independent-particle optics (12 atoms, 256 k-points, 137 bands, k·p interpolation between the k-points): 80 s on 4 vCPUs (AMD EPYC)."]}}